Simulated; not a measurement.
{"material": "HfMo₂ on InGaP₂(110)", "family": "metallic compounds on III–V and II–VI semiconductors", "design": {"semiconductor": "InGaP2", "face": "(110)", "contact": "HfMo2"}, "name": "HfMo₂ on InGaP₂(110)", "semiconductor": "InGaP2", "semiconductor_face": "(110)", "contact": "HfMo2", "contact_structure": "relaxed from COD 1522747", "contact_space_group": "Fd-3m", "spin": "none, so any magnetic order is left out", "terminating_element": null, "segregated_element": null, "method": "Periodic cells of alternating semiconductor and contact, each with two interfaces and its own orientation of the contact, which takes the strain. The learned potential PET-MAD chose each cell's endings and arrangement. Our DFT code then relaxed all but the semiconductor's middle in r²SCAN (with that build's own PAW datasets, at 480 eV). That build's own runs of the bulk crystals set its energies and levels against tables of the crystals' lattices, energies of formation and HSE06 band edges. Those tables and the comparison with measurements were made beforehand, with older builds of our DFT code. A barrier joins r²SCAN's Fermi level to the bulk's HSE06 band edges through the electrostatic potential in that middle, with spin–orbit coupling in the valence edge. It and the interface energy are means of the cell's two interfaces. The interface energy is against the bulk semiconductor and the strained contact, whose strain energy is the learned potential's, at the chemical potentials given, which are in the middle of any range that is left free, and against the pure element for any added atoms. That with no reservoir has each cell at the potentials that favour it least, of those that the two crystals allow with the difference between the two mixed elements held as given. A relaxation has settled once its forces are under 0.12 eV/Å and the next step promises under 0.03 eV, or once they are under 0.35 eV/Å and two steps have gained under 0.03 eV.", "check_against_measurements": {"summary": "This method failed its comparison with measurements on such contacts. Against 47 published barriers of cleanly laid contacts on III–V crystals, nearly all pure metals and two on an antimony-covered face, it was 0.30 eV off (root mean square), and 0.19 eV too low on average. The difference between two contacts on one crystal was 0.22 eV off, which is worse than the 0.17 eV of predicting none, though the difference between two semiconductors under one metal did beat that. These compounds, the ordered alloys and interface energies are unchecked. So these values are this method's, and aren't known to be a real contact's.", "properties": {}}, "notes": ["every interface is clean and at 0 K; the search lets the outer 3 to 4 Å of each crystal mix, which for a reactive metal can take up most or all of the contact, as that may be only 11 Å thick", "the search is short and can miss the lowest arrangement, and the barriers have no image lowering or band bending", "the k-mesh is shifted to leave out the zone's centre, so states at a band's very edge aren't sampled; a negative barrier means that the Fermi level lies in the band, and its size is rough", "VASP supplied the band edges' small steps from the k-mesh to the true extrema, and the spin–orbit shift", "the two mixed elements' chemical potentials differ as the energies of formation of InP and GaP do, or as nearly as the contact allows", "InGaP₂ is an ordered crystal, which stands for the alloy with equal parts"], "caution": "Some of these results are doubtful; see the notes after them.", "electron_barrier_eV": 0.73, "hole_barrier_eV": 1.01, "hse06_band_gap_eV": 1.73, "interface_energy_J_per_m2": 0.36, "interface_energy_with_no_reservoir_J_per_m2": 0.52, "values_are": "means over the cells", "cells_without_a_result": 0, "barrier_standard_error_eV": 0.25, "barrier_standard_error_is": "from the difference between a cell's two interfaces", "chemical_potentials_against_the_elements_eV": {"In": -0.35, "Ga": -0.64, "P": -0.35, "Hf": -0.25, "Mo": -0.13}, "cells": [{"contact_face": "(100)", "contact_strains_percent": [6.0, 0.9], "area_angstrom2": 91.5, "formula": "Ga28Hf29In26Mo49P56", "electron_barrier_eV": 0.73, "hole_barrier_eV": 1.01, "interface_energy_J_per_m2": 0.36, "rough_electron_barriers_at_the_semiconductors_upper_and_lower_faces_from_the_field_in_its_middle_eV": [0.47, 0.98], "k_mesh": [4, 2, 1], "largest_force_eV_per_angstrom": 0.079, "relaxation_settled": true, "thickest_mixed_layer_angstrom": 2.4, "contact_atoms": 78, "contact_atoms_over_3.6_angstrom_from_the_semiconductors": 51, "structure_from_the_learned_potential": {"lattice_angstrom": [[-8.004, 0.0, 0.0], [-4.002, -11.427, 0.0], [-0.676, -3.916, 42.474]], "species": ["Mo", "Mo", "Mo", "Mo", "Mo", "Mo", "Hf", "Hf", "Hf", "Mo", "Mo", "Mo", "Mo", "Mo", "Mo", "Hf", "Hf", "Hf", "P", "P", "P", "P", "In", "P", "P", "In", "Hf", "Ga", "P", "Ga", "Ga", "Ga", "P", "In", "In", "In", "P", "P", "In", "P", "P", "Ga", "P", "Ga", "P", "Ga", "P", "Ga", "P", "P", "In", "P", "In", "P", "In", "P", "In", "Ga", "P", "Ga", "P", "Ga", "P", "Ga", "P", "P", "In", "P", "In", "P", "In", "P", "In", "Ga", "P", "Ga", "P", "Ga", "P", "Ga", "P", "P", "In", "P", "In", "P", "In", "P", "In", "Ga", "P", "Ga", "P", "Ga", "P", "Ga", "P", "P", "P", "P", "P", "In", "In", "In", "In", "Ga", "Ga", "Ga", "Ga", "P", "P", "P", "P", "In", "In", "P", "P", "P", "In", "Ga", "In", "Hf", "P", "Ga", "P", "P", "Ga", "Mo", "P", "Ga", "P", "Hf", "Hf", "Hf", "Mo", "Mo", "Mo", "Mo", "Mo", "Mo", "Hf", "Hf", "Hf", "Mo", "Mo", "Mo", "Mo", "Mo", "Mo", "Hf", "Hf", "Hf", "Mo", "Mo", "Mo", "Mo", "Mo", "Mo", "Hf", "Hf", "Hf", "Mo", "Mo", "Mo", "Mo", "Mo", "Mo", "Hf", "Hf", "Hf", "Mo", "Mo", "Mo", "Mo", "Mo", "Mo", "Hf", "Hf", "Hf", "Mo", "Mo", "Mo", "Mo", "Mo", "Mo", "Hf", "Hf", "Hf"], "cartesian_positions_angstrom": [[-5.458, -3.986, -15.551], [-3.37, -1.974, -15.518], [-11.398, -9.636, -15.469], [-7.482, -5.847, -15.462], [-1.375, -0.084, -15.46], [-9.463, -7.747, -15.429], [-4.44, -6.809, -14.685], [-8.381, -10.481, -14.596], [-8.427, -2.99, -14.593], [-3.52, -3.881, -13.705], [-5.417, -1.981, -13.823], [-7.377, -0.212, -13.633], [-5.456, -9.571, -13.644], [-9.585, -5.888, -13.607], [-7.385, -7.74, -13.627], [-6.367, -4.965, -12.821], [-2.541, -0.859, -12.838], [-10.602, -8.763, -12.71], [-9.182, -11.43, -12.278], [-3.639, -5.856, -12.239], [-5.293, -7.526, -12.217], [-7.253, -2.383, -12.246], [-9.57, -3.575, -11.804], [-4.492, -10.754, -11.722], [-8.708, -7.13, -11.66], [-7.22, -9.417, -11.183], [-4.834, -2.626, -11.278], [-3.376, -0.465, -10.184], [-5.99, -4.614, -10.034], [-3.88, -5.719, -9.76], [-8.047, -5.935, -9.687], [-11.946, -10.405, -9.452], [-1.878, -4.461, -9.541], [-5.885, -8.806, -8.249], [-10.067, -8.8, -8.208], [-6.129, -2.853, -8.039], [-4.066, -1.276, -8.081], [-7.98, -1.092, -8.105], [-1.948, -2.65, -7.834], [-3.976, -7.102, -7.9], [-7.956, -7.313, -7.848], [-8.004, -5.714, -6.003], [-10.005, -10.119, -6.003], [-4.002, -5.714, -6.003], [-6.003, -10.119, -6.003], [-4.002, 0.0, -6.003], [-6.003, -4.406, -6.003], [-0.0, 0.0, -6.003], [-2.001, -4.406, -6.003], [-8.004, -7.021, -4.002], [-10.005, -8.57, -4.002], [-4.002, -7.021, -4.002], [-6.003, -8.57, -4.002], [-4.002, -1.308, -4.002], [-6.003, -2.857, -4.002], [-8.004, -1.308, -4.002], [-2.001, -2.857, -4.002], [-8.004, -5.714, -2.001], [-10.005, -10.119, -2.001], [-4.002, -5.714, -2.001], [-6.003, -10.119, -2.001], [-4.002, 0.0, -2.001], [-6.003, -4.406, -2.001], [-0.0, 0.0, -2.001], [-2.001, -4.406, -2.001], [-8.004, -7.021, 0.0], [-10.005, -8.57, 0.0], [-4.002, -7.021, 0.0], [-6.003, -8.57, 0.0], [-4.002, -1.308, 0.0], [-6.003, -2.857, 0.0], [-8.004, -1.308, 0.0], [-2.001, -2.857, 0.0], [-8.004, -5.714, 2.001], [-10.005, -10.119, 2.001], [-4.002, -5.714, 2.001], [-6.003, -10.119, 2.001], [-4.002, 0.0, 2.001], [-6.003, -4.406, 2.001], [-0.0, 0.0, 2.001], [-2.001, -4.406, 2.001], [-8.004, -7.021, 4.002], [-10.005, -8.57, 4.002], [-4.002, -7.021, 4.002], [-6.003, -8.57, 4.002], [-4.002, -1.308, 4.002], [-6.003, -2.857, 4.002], [-8.004, -1.308, 4.002], [-2.001, -2.857, 4.002], [-8.004, -5.714, 6.003], [-10.005, -10.119, 6.003], [-4.002, -5.714, 6.003], [-6.003, -10.119, 6.003], [-4.002, 0.0, 6.003], [-6.003, -4.406, 6.003], [-0.0, 0.0, 6.003], [-2.001, -4.406, 6.003], [-8.02, -7.07, 7.939], [-3.982, -7.05, 7.987], [-3.996, -1.291, 7.987], [-8.022, -1.338, 8.014], [-5.977, -2.855, 7.988], [-5.988, -8.574, 8.022], [-2.042, -2.886, 8.02], [-10.021, -8.637, 8.06], [-8.202, -5.79, 9.855], [-3.948, 0.027, 9.946], [-8.002, 0.012, 9.943], [-3.999, -5.84, 10.005], [-5.988, -4.487, 9.988], [-2.08, -4.401, 10.071], [-6.02, -10.042, 10.092], [-9.958, -10.115, 10.169], [-5.736, -2.659, 11.742], [-9.118, -7.958, 11.874], [-4.034, -7.585, 11.841], [-3.684, -1.218, 11.902], [-7.738, -1.141, 12.075], [-1.676, -2.887, 12.143], [-6.243, -8.729, 12.124], [-7.117, -5.872, 12.266], [-11.353, -9.978, 12.56], [-5.49, -10.309, 13.939], [-4.124, -0.321, 14.095], [-9.406, -6.283, 14.126], [-5.506, -3.164, 14.266], [-4.085, -7.455, 14.269], [-8.126, -4.106, 14.336], [-9.778, -9.858, 14.546], [-5.985, -5.907, 14.627], [-1.826, -2.412, 14.861], [-7.249, -1.186, 15.102], [-7.191, -8.678, 15.129], [-3.16, -4.772, 15.313], [-4.024, -9.678, 15.828], [-2.104, -0.211, 15.927], [-10.106, -7.772, 16.021], [-4.08, -2.074, 16.035], [-8.095, -5.914, 16.205], [-6.169, -4.018, 16.386], [-9.043, -10.733, 16.937], [-5.073, -6.918, 17.017], [-9.033, -3.109, 17.187], [-6.063, -9.75, 17.792], [-8.1, -0.172, 17.836], [-8.079, -7.887, 17.893], [-6.123, -2.034, 17.942], [-10.129, -5.938, 17.944], [-4.098, -4.006, 17.986], [-3.069, -1.138, 18.803], [-11.072, -8.81, 18.738], [-7.088, -5.019, 18.926], [-4.102, -5.96, 19.73], [-8.091, -2.085, 19.772], [-8.081, -9.751, 19.673], [-2.11, -4.034, 19.769], [-6.085, -0.185, 19.682], [-6.078, -7.877, 19.69], [-5.085, -3.057, 20.665], [-5.079, -10.68, 20.609], [-9.093, -6.915, 20.647], [-6.073, -5.955, 21.561], [-2.087, -2.107, 21.543], [-10.087, -9.742, 21.522], [-8.093, -4.027, 21.573], [-4.088, -0.209, 21.532], [-4.077, -7.857, 21.528], [-7.084, -1.154, 22.448], [-7.09, -8.797, 22.438], [-3.082, -4.984, 22.462], [-8.086, -5.938, 23.359], [-4.088, -2.118, 23.356], [-4.087, -9.742, 23.343], [-6.083, -4.025, 23.366], [-2.088, -0.211, 23.346], [-10.09, -7.842, 23.362], [-9.081, -3.073, 24.26], [-9.103, -10.69, 24.255], [-5.082, -6.888, 24.248], [-10.08, -5.927, 25.189], [-6.085, -2.108, 25.19], [-6.113, -9.756, 25.148], [-4.069, -4.013, 25.185], [-8.086, -0.232, 25.168], [-8.108, -7.85, 25.189], [-3.093, -1.159, 26.069], [-11.103, -8.791, 26.088], [-7.072, -4.978, 26.082]]}, "structure_relaxed_in_r2scan": {"lattice_angstrom": [[-8.004, 0.0, 0.0], [-4.002, -11.427, 0.0], [-0.618, -3.934, 42.508]], "species": ["Mo", "Mo", "Mo", "Mo", "Mo", "Mo", "Hf", "Hf", "Hf", "Mo", "Mo", "Mo", "Mo", "Mo", "Mo", "Hf", "Hf", "Hf", "P", "P", "P", "P", "In", "P", "P", "In", "Hf", "Ga", "P", "Ga", "Ga", "Ga", "P", "In", "In", "In", "P", "P", "In", "P", "P", "Ga", "P", "Ga", "P", "Ga", "P", "Ga", "P", "P", "In", "P", "In", "P", "In", "P", "In", "Ga", "P", "Ga", "P", "Ga", "P", "Ga", "P", "P", "In", "P", "In", "P", "In", "P", "In", "Ga", "P", "Ga", "P", "Ga", "P", "Ga", "P", "P", "In", "P", "In", "P", "In", "P", "In", "Ga", "P", "Ga", "P", "Ga", "P", "Ga", "P", "P", "P", "P", "P", "In", "In", "In", "In", "Ga", "Ga", "Ga", "Ga", "P", "P", "P", "P", "In", "In", "P", "P", "P", "In", "Ga", "In", "Hf", "P", "Ga", "P", "P", "Ga", "Mo", "P", "Ga", "P", "Hf", "Hf", "Hf", "Mo", "Mo", "Mo", "Mo", "Mo", "Mo", "Hf", "Hf", "Hf", "Mo", "Mo", "Mo", "Mo", "Mo", "Mo", "Hf", "Hf", "Hf", "Mo", "Mo", "Mo", "Mo", "Mo", "Mo", "Hf", "Hf", "Hf", "Mo", "Mo", "Mo", "Mo", "Mo", "Mo", "Hf", "Hf", "Hf", "Mo", "Mo", "Mo", "Mo", "Mo", "Mo", "Hf", "Hf", "Hf", "Mo", "Mo", "Mo", "Mo", "Mo", "Mo", "Hf", "Hf", "Hf"], "cartesian_positions_angstrom": [[-5.489, -3.947, -15.581], [-3.42, -1.967, -15.541], [-11.46, -9.619, -15.484], [-7.517, -5.807, -15.489], [-1.433, -0.04, -15.474], [-9.487, -7.732, -15.46], [-4.46, -6.781, -14.71], [-8.453, -10.487, -14.65], [-8.489, -2.943, -14.61], [-3.545, -3.839, -13.688], [-5.464, -1.944, -13.831], [-7.431, -0.144, -13.636], [-5.49, -9.54, -13.627], [-9.556, -5.849, -13.634], [-7.432, -7.7, -13.652], [-6.393, -4.9, -12.814], [-2.544, -0.838, -12.855], [-10.576, -8.736, -12.767], [-9.193, -11.388, -12.274], [-3.639, -5.844, -12.268], [-5.36, -7.428, -12.254], [-7.319, -2.331, -12.261], [-9.585, -3.552, -11.806], [-4.594, -10.768, -11.678], [-8.752, -7.139, -11.627], [-7.335, -9.429, -11.236], [-4.96, -2.469, -11.243], [-3.223, -0.437, -10.158], [-5.991, -4.603, -10.064], [-3.856, -5.705, -9.803], [-8.028, -5.949, -9.68], [-11.934, -10.404, -9.451], [-1.842, -4.462, -9.555], [-5.866, -8.829, -8.245], [-10.08, -8.782, -8.214], [-6.106, -2.867, -8.054], [-4.035, -1.279, -8.097], [-7.954, -1.102, -8.101], [-1.929, -2.659, -7.839], [-3.982, -7.081, -7.918], [-7.943, -7.326, -7.839], [-8.004, -5.714, -6.003], [-10.005, -10.119, -6.003], [-4.002, -5.714, -6.003], [-6.003, -10.119, -6.003], [-4.002, 0.0, -6.003], [-6.003, -4.406, -6.003], [0.0, 0.0, -6.003], [-2.001, -4.406, -6.003], [-8.004, -7.021, -4.002], [-10.005, -8.57, -4.002], [-4.002, -7.021, -4.002], [-6.003, -8.57, -4.002], [-4.002, -1.308, -4.002], [-6.003, -2.857, -4.002], [-8.004, -1.308, -4.002], [-2.001, -2.857, -4.002], [-8.004, -5.714, -2.001], [-10.005, -10.119, -2.001], [-4.002, -5.714, -2.001], [-6.003, -10.119, -2.001], [-4.002, 0.0, -2.001], [-6.003, -4.406, -2.001], [0.0, 0.0, -2.001], [-2.001, -4.406, -2.001], [-8.004, -7.021, 0.0], [-10.005, -8.57, 0.0], [-4.002, -7.021, 0.0], [-6.003, -8.57, 0.0], [-4.002, -1.308, 0.0], [-6.003, -2.857, 0.0], [-8.004, -1.308, 0.0], [-2.001, -2.857, 0.0], [-8.004, -5.714, 2.001], [-10.005, -10.119, 2.001], [-4.002, -5.714, 2.001], [-6.003, -10.119, 2.001], [-4.002, 0.0, 2.001], [-6.003, -4.406, 2.001], [0.0, 0.0, 2.001], [-2.001, -4.406, 2.001], [-8.004, -7.021, 4.002], [-10.005, -8.57, 4.002], [-4.002, -7.021, 4.002], [-6.003, -8.57, 4.002], [-4.002, -1.308, 4.002], [-6.003, -2.857, 4.002], [-8.004, -1.308, 4.002], [-2.001, -2.857, 4.002], [-8.004, -5.714, 6.003], [-10.005, -10.119, 6.003], [-4.002, -5.714, 6.003], [-6.003, -10.119, 6.003], [-4.002, 0.0, 6.003], [-6.003, -4.406, 6.003], [0.0, 0.0, 6.003], [-2.001, -4.406, 6.003], [-8.021, -7.078, 7.927], [-3.992, -7.037, 7.996], [-4.015, -1.283, 7.997], [-8.056, -1.362, 7.982], [-5.996, -2.847, 7.993], [-5.984, -8.585, 8.039], [-2.079, -2.894, 8.023], [-10.028, -8.631, 8.063], [-8.236, -5.812, 9.862], [-3.974, 0.033, 9.98], [-8.022, -0.012, 9.909], [-4.036, -5.819, 10.036], [-6.024, -4.464, 10.006], [-2.106, -4.392, 10.072], [-6.03, -10.048, 10.098], [-10.022, -10.144, 10.11], [-5.775, -2.623, 11.765], [-9.128, -7.948, 11.966], [-4.151, -7.539, 11.848], [-3.699, -1.215, 11.945], [-7.744, -1.06, 12.064], [-1.645, -2.867, 12.143], [-6.316, -8.692, 12.106], [-7.131, -5.811, 12.262], [-11.326, -9.886, 12.523], [-5.477, -10.251, 13.9], [-4.1, -0.284, 14.145], [-9.423, -6.215, 14.089], [-5.366, -3.294, 14.252], [-4.053, -7.408, 14.26], [-8.121, -4.079, 14.338], [-9.786, -9.924, 14.548], [-5.95, -5.884, 14.609], [-1.778, -2.424, 14.889], [-7.108, -1.232, 15.188], [-7.158, -8.729, 15.159], [-3.153, -4.753, 15.334], [-4.015, -9.683, 15.811], [-2.045, -0.216, 15.908], [-10.052, -7.782, 15.995], [-4.052, -2.083, 16.063], [-8.077, -5.892, 16.191], [-6.163, -4.021, 16.382], [-9.033, -10.727, 16.974], [-5.052, -6.916, 17.026], [-9.009, -3.084, 17.234], [-6.051, -9.73, 17.798], [-8.089, -0.162, 17.845], [-8.064, -7.874, 17.884], [-6.081, -2.036, 17.954], [-10.108, -5.944, 17.945], [-4.074, -3.988, 17.991], [-3.039, -1.129, 18.797], [-11.065, -8.815, 18.72], [-7.064, -5.023, 18.928], [-4.085, -5.957, 19.738], [-8.069, -2.07, 19.772], [-8.069, -9.744, 19.689], [-2.087, -4.031, 19.778], [-6.068, -0.169, 19.707], [-6.076, -7.861, 19.702], [-5.067, -3.059, 20.664], [-5.069, -10.672, 20.596], [-9.076, -6.915, 20.635], [-6.069, -5.951, 21.568], [-2.071, -2.101, 21.555], [-10.074, -9.729, 21.53], [-8.084, -4.017, 21.578], [-4.072, -0.202, 21.539], [-4.073, -7.851, 21.532], [-7.082, -1.15, 22.458], [-7.084, -8.795, 22.445], [-3.074, -4.983, 22.471], [-8.094, -5.935, 23.373], [-4.069, -2.112, 23.365], [-4.08, -9.739, 23.352], [-6.072, -4.019, 23.37], [-2.073, -0.203, 23.358], [-10.08, -7.843, 23.367], [-9.073, -3.065, 24.289], [-9.091, -10.686, 24.283], [-5.077, -6.884, 24.278], [-10.08, -5.932, 25.194], [-6.066, -2.105, 25.185], [-6.095, -9.758, 25.171], [-4.068, -4.0, 25.189], [-8.082, -0.22, 25.175], [-8.1, -7.834, 25.199], [-3.076, -1.154, 26.092], [-11.085, -8.792, 26.12], [-7.068, -4.969, 26.099]]}}], "notes_on_the_results": {"notes": ["in its cell the two crystals have mixed, so the interface isn't abrupt: the barrier there is that of the mixed layer found, and not of the contact's own crystal and face, and the interface energy includes the heat of that reaction, as far as this thin cell and short search let it go", "the search could add or remove atoms at the chemical potentials given, as if from a reservoir, and the interface energy includes what that gained; had the two crystals been their only source, with pure elements left over or the alloy's proportions shifted, the same cells would give 0.52 J/m², or less if those elements reacted in turn"]}, "run_times": ["structure search with the learned potential PET-MAD (188 atoms): 1,252 s on 16 vCPUs (AMD EPYC).", "r²SCAN relaxation of a contact's cell in our DFT code (188 atoms): 182 s on 32 vCPUs (AMD EPYC).", "r²SCAN single point of a contact's cell in our DFT code (188 atoms): 118 s on 32 vCPUs (Intel Xeon).", "r²SCAN single point of the bulk semiconductor in our DFT code (4 atoms): 4 s on 16 vCPUs (AMD EPYC).", "r²SCAN single points of the bulk references in our DFT code, 5 runs (1 to 6 atoms): 4 to 17 s each on 8 vCPUs (AMD EPYC, Intel Xeon).", "r²SCAN single points of the bulk references in our DFT code, 2 runs (1 to 2 atoms): 6 to 8 s each on 16 vCPUs (AMD EPYC, Intel Xeon)."]}